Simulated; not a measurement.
{"formula": "C10H12Cl2CuO6", "space_group": "C2/c", "property": "electric field gradients and quadrupole couplings", "method": {"name": "r²SCAN+rVV10", "program": "dft", "known_error": "In our tests on 74 crystals, none a known magnet or with a U, 83 quadrupole couplings lay typically 10% from the measured ones, but small ones can be far off, and in four salts with nearly degenerate d orbitals Fe's Mössbauer splittings were mostly 1.6 to 3 times too large."}, "notes": ["The gradients are for atoms at rest. Vzz is the tensor's principal value of largest size. A coupling is the size of eQVzz/h, for the isotope's tabulated quadrupole moment Q (Stone, IAEA, INDC(NDS)-0833, 2021). A site's number counts its element's sites in the structure's order.", "The gradients are those of the magnetic state, whose order, uneven filling of the orbitals or slight distortion can give a site a gradient or an asymmetry that the structure's symmetry forbids. Where it makes a site's atoms differ, the largest is given. An NQR line leaves out the hyperfine field of that order, which would split it.", "Our tests had no ²H. Where water or a CH₃, NH₃ or NH₄ group turns, a measured coupling is an average, and can be far smaller.", "The remaining notes are on the crystal's structure and ground state.", "r²SCAN binds monovalent Cu in oxides too weakly against divalent Cu and the metal, by about 0.1 eV for each Cu atom in our test against measurement. So it makes Cu₂O unstable against CuO and Cu, though the real one is stable. r²SCAN binds monovalent Cu in halides too weakly against divalent Cu and the metal, by 0.3 to 0.5 eV for each Cu atom in our tests against measurement. So it makes the real CuCl, CuBr and CuI unstable, and halides with less Cu too stable.", "Without a U, the gap in r²SCAN+rVV10 of a compound with moments on an open d shell can be several times too narrow.", "r²SCAN+rVV10 can choose the wrong magnetic order, or give one to a crystal that really has none."], "caution": "Some of these results are doubtful; see the notes after them.", "structure": {"cell": {"a": 17.075, "b": 7.626, "c": 9.987, "beta": 108.81}, "sites": [["Cu", "4e", 0, 0.057, 0.25], ["H", "8f", 0.098, 0.0835, 0.0753], ["H", "8f", 0.129, 0.2166, 0.6567], ["H", "8f", 0.1948, 0.113, 0.8109], ["H", "8f", 0.2026, 0.0772, 0.5094], ["H", "8f", 0.2258, 0.3072, 0.3506], ["H", "8f", 0.2672, 0.0392, 0.1576], ["C", "8f", 0.0303, 0.2861, 0.8244], ["C", "8f", 0.0305, 0.3972, 0.3246], ["C", "8f", 0.0603, 0.4439, 0.8913], ["C", "8f", 0.1668, 0.0998, 0.6964], ["C", "8f", 0.2316, 0.0814, 0.6241], ["O", "8f", 0.0502, 0.1358, 0.8794], ["O", "8f", 0.05, 0.2483, 0.3799], ["O", "8f", 0.115, 0.0524, 0.1752], ["Cl", "8f", 0.1307, 0.4424, 0.0589]], "relaxed_in": "r²SCAN+rVV10", "starting_structure": "a measured one from the Crystallography Open Database"}, "values": {"sites": {"Cu": {"Vzz_1e21_V_per_m2": -20.4, "asymmetry": 0.2, "Vzz_axis": "at 90° to its shortest bond (to O)", "isotope": "63Cu", "quadrupole_coupling_size_MHz": 109, "highest_NQR_line_MHz": 54.7}, "H1": {"Vzz_1e21_V_per_m2": 3.72, "asymmetry": 0.15, "isotope": "2H", "quadrupole_coupling_size_MHz": 0.257, "highest_NQR_line_MHz": 0.202}, "H2": {"Vzz_1e21_V_per_m2": 2.63, "asymmetry": 0.07, "isotope": "2H", "quadrupole_coupling_size_MHz": 0.182, "highest_NQR_line_MHz": 0.14}, "H3": {"Vzz_1e21_V_per_m2": 2.7, "asymmetry": 0.07, "isotope": "2H", "quadrupole_coupling_size_MHz": 0.187, "highest_NQR_line_MHz": 0.143}, "H4": {"Vzz_1e21_V_per_m2": 2.79, "asymmetry": 0.02, "isotope": "2H", "quadrupole_coupling_size_MHz": 0.193, "highest_NQR_line_MHz": 0.146}, "H5": {"Vzz_1e21_V_per_m2": 2.75, "asymmetry": 0.02, "isotope": "2H", "quadrupole_coupling_size_MHz": 0.19, "highest_NQR_line_MHz": 0.144}, "H6": {"Vzz_1e21_V_per_m2": 2.8, "asymmetry": 0.02, "isotope": "2H", "quadrupole_coupling_size_MHz": 0.193, "highest_NQR_line_MHz": 0.146}, "C1": {"Vzz_1e21_V_per_m2": 3.12, "asymmetry": 0.77}, "C2": {"Vzz_1e21_V_per_m2": 3.39, "asymmetry": 0.61}, "C3": {"Vzz_1e21_V_per_m2": 3.57, "asymmetry": 0.02}, "C4": {"Vzz_1e21_V_per_m2": 4.08, "asymmetry": 0.15}, "C5": {"Vzz_1e21_V_per_m2": 0.49, "asymmetry": 0.12}, "O1": {"Vzz_1e21_V_per_m2": -10.5, "asymmetry": 0.9, "isotope": "17O", "quadrupole_coupling_size_MHz": 6.5, "highest_NQR_line_MHz": 1.75}, "O2": {"Vzz_1e21_V_per_m2": -11.5, "asymmetry": 0.6, "isotope": "17O", "quadrupole_coupling_size_MHz": 7.14, "highest_NQR_line_MHz": 2.02}, "O3": {"Vzz_1e21_V_per_m2": -16.2, "asymmetry": 0.9, "isotope": "17O", "quadrupole_coupling_size_MHz": 10.0, "highest_NQR_line_MHz": 2.69}, "Cl": {"Vzz_1e21_V_per_m2": 36.7, "asymmetry": 0.12, "isotope": "35Cl", "quadrupole_coupling_size_MHz": 72.5, "highest_NQR_line_MHz": 36.3}}}, "ground_state": {"method": "r²SCAN+rVV10", "program": "dft", "energy_above_hull_meV_per_atom": 262, "magnetic_order": "antiferromagnetic"}, "notes_on_the_results": {"notes": ["By Löwdin's projections, Cu's d orbitals hold 9.23 electrons, and dxy + dx²−y² − (dxz + dyz)/2 − dz² is −0.67, with z along the axis of Vzz. These counts move charge from anions to cations, so they compare only between sites with like neighbours, and to about 0.03 electron. A positive imbalance makes Vzz more positive, but uneven p orbitals, which aren't counted, often outweigh it.", "Where the asymmetry is near 1, Vzz's sign and axis say little.", "The remaining notes are on the crystal's structure and ground state.", "Its volume ends 8% smaller than in the measured structure from which it began. The calculation leaves out thermal and zero-point expansion."]}, "run_times": {"this_property": ["r²SCAN+rVV10 single point with electric field gradients (124 atoms, 50 k-points, spin-polarised): 5.7 min on 16 vCPUs (AMD EPYC).", "r²SCAN+rVV10 single point (124 atoms, 50 k-points, spin-polarised): 8.5 min on 16 vCPUs (AMD EPYC).", "Together these used 3.8 vCPU-hours."]}}